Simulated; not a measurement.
{"formula": "HfNb5Mo6", "space_group": "Immm", "property": "electric field gradients and quadrupole couplings", "method": {"name": "r²SCAN", "program": "dft", "known_error": "In our tests on 74 crystals, 83 quadrupole couplings of various elements lay typically 10% from the measured ones, and within 25% four times in five, though small ones can be far off."}, "notes": ["Spin–orbit coupling is left out, which can move the gradients at and beside Hf. In our tests it moved some heavy elements' by next to nothing, and Bi's in Bi₂Se₃ by over half."], "caution": "Some of these results are doubtful; see the notes after them.", "values": {"sites": null}, "structure": {"cell": {"a": 4.573, "b": 6.47, "c": 13.698}, "sites": [["Hf", "2a", 0, 0, 0], ["Nb", "2d", 0.5, 0, 0.5], ["Nb", "4i", 0, 0, 0.3331], ["Nb", "4j", 0.5, 0, 0.1662], ["Mo", "4h", 0, 0.2443, 0.5], ["Mo", "8l", 0, 0.2528, 0.1689]], "relaxed_in": "r²SCAN", "starting_structure": "a calculated one from the Alexandria database"}, "ground_state": {"method": "r²SCAN", "program": "dft", "energy_above_hull_meV_per_atom": 37, "magnetic_order": "none"}, "notes_on_the_results": {"notes": ["The gradients are for atoms at rest. Vzz is the tensor's principal value of largest size, in 10²¹ V/m², and η its asymmetry. C_Q is the size of eQVzz/h, for ⁹³Nb, which has spin 9/2 and Q = −320 mb (Stone, IAEA, INDC(NDS)-0833, 2021). A site's number counts its element's sites in the structure's order. None is given as a value, since a gradient at Nb didn't settle.", "At Nb1, Vzz = −0.77 along a and η = 0.02, so ⁹³Nb has C_Q = 5.98 MHz and its highest NQR line at 0.997 MHz. A coarser mesh of k-points changes it by 19%.", "The gradient at Nb2 didn't settle, since its Vzz of about +0.36 changes by 0.19 on a coarser mesh of k-points.", "The gradient at Nb3 didn't settle, since its Vzz of about +0.27 changes by 0.15 on a coarser mesh of k-points.", "By Löwdin's projections, Nb1's d orbitals hold 4.26 electrons, and dxy + dx²−y² − (dxz + dyz)/2 − dz² is −0.02, with z along the axis of Vzz. These counts move charge from anions to cations, so they compare only between sites with like neighbours, and to about 0.03 electron. A positive imbalance makes Vzz more positive, but uneven p orbitals, which aren't counted, often outweigh it.", "Vzz at other sites: Hf −1.39, Mo1 +1.34, Mo2 +0.87. Vzz at Mo is unsure, since it changes much with the k-points.", "At another element's site that isn't called unsure, a coarser mesh of k-points may change the gradient by up to a quarter, or by 0.04 × 10²¹ V/m² where it is small."]}, "run_times": {"this_property": ["r²SCAN single point with electric field gradients, 2 runs (12 atoms): 13 s (480 k-points) and 20 s (960 k-points) on 16 vCPUs (AMD EPYC).", "r²SCAN single point (12 atoms, 480 k-points): 19 s on 16 vCPUs (AMD EPYC).", "Together these used 14 vCPU-minutes."]}}